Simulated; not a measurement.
{"title": "On fluorinated monoclinic ZrO₂(-111), with 18.0 F per nm², one Zr atom takes 2 SCH₃ in exchange for the surface's halide", "sort": "ligand exchange", "process": "A model of a step in thermal atomic layer etching. Materials and reagents are varied systematically, so this pair needn't be a known or workable etch.", "surface": "fluorinated monoclinic ZrO₂(-111), with 18.0 F per nm². The reacting atom is one of the top Zr atoms, chosen for its bonds to F. As prepared it has 5 F and 3 O as neighbours, of which 1 F is terminal. But the starting surface here is a rebuilt form that a search found, 0.85 eV below the prepared one in r²SCAN+rVV10, in which the Zr atom has already come out onto the surface, 6.4 Å from its site, and has 6 F as neighbours. An O and an F have also traded sites 8 Å from that atom, which gives 0.2 eV of that gain.", "notation": "Each energy is that of its equation's right side less the left, so it's negative where energy is released. What isn't in square brackets is a gas.", "series": [{"series": "On fluorides and fluorinated surfaces, a metal atom takes 2 SCH₃ in exchange for the surface's halide", "what_changes": "the surface", "here": "fluorinated monoclinic ZrO₂(-111), with 18.0 F per nm²"}, {"series": "On fluorinated monoclinic ZrO₂(-111), with 18.0 F per nm², one Zr atom takes 2 of an anionic ligand in exchange for the surface's halide", "what_changes": "the ligand", "here": "SCH₃"}, {"series": "On fluorinated monoclinic ZrO₂(-111), with 18.0 F per nm², one Zr atom takes one SCH₃ after another", "what_changes": "their number", "here": 2}], "method": {"slab": "The slab was cut from the bulk crystal, with 3 trilayers, of which the lowest is held. Some of the top layer's O were each exchanged for two F, at places that were sought with the learned potential PET-MAD and ranked in r²SCAN+rVV10. That layer is an oxyfluoride, with about a quarter of the F below the surface. Its back has the same ending, which is held too. For this record DFT relaxed all but the 48 held atoms of the slab's 132 (Zr₃₆O₄₈F₄₈), in a periodic cell of 11.97 by 12.18 Å at 114° (1.33 nm²) that is 30 Å high.", "dft": "Plane-wave PAW DFT in our DFT code, with a cutoff of 570 eV (around which the plane waves fade out), the Γ point alone, Gaussian smearing of 0.02 eV and a dipole correction. Each gas is one molecule in a box, at the same cutoff. Structures were converged on r²SCAN+rVV10's own forces, to 0.03 eV/Å unless a doubt says otherwise, by our optimiser, in which a learned potential only chooses the next point. Each energy is then a single point with a search for lower electronic states, magnetic ones included. The values in HSE06-D3(BJ), rev-vdW-DF2, RPBE and ωB97M-V are such single points on r²SCAN+rVV10's structures, and not those methods' own minima or saddles. RPBE has no dispersion term, so can put a state that dispersion binds, as it does a large adsorbed molecule, far too high.", "search": "Each changed surface was searched with the potential PET-MAD-S 1.6, learned from r²SCAN without spin, with D3(BJ) added, in 432 to 768 relaxations from random starts, short hot dynamics, ligands placed anew and hops of anions. Only forms in which every ligand is whole and bonded to the reacting atom, and no other metal atom has moved by over 1.6 Å, were counted. Those counts include a deeper search, from new starts and with more moves of anions, for the starting surface, the surface with 1 SCH₃ on its Zr atom and 1 F fewer, the surface with 2 SCH₃ on its Zr atom and 2 F fewer and the surface without its Zr atom and 4 F. The prepared surface stays the start unless DFT puts another form over 0.1 eV lower. A further search began from a form of the state before that DFT had relaxed. The vacancy was also searched without the limit on moves, which found nothing over 0.1 eV below the given form. More starts were then made from these states' forms and their relatives' (with other ligands, or more or fewer, on this slab or a like one), and most were first relaxed and ranked with a second learned potential. Such a start led DFT to the given form of [the starting surface], [the surface with 1 SCH₃ on its Zr atom and 1 F fewer] and [the surface without its Zr atom and 4 F]. This record's counts and times leave out that ranking, and the starts that weren't kept. Molecules' shapes and spins were searched with the learned potential OrbMol-v2. DFT relaxed the lowest one or few of each, and its own lowest is given. A lower form may exist."}, "known_errors": ["This sort missed our check against the temperatures at which chlorosilanes and TiCl₄ begin to etch fluoride powders, which tests only an order. Over 17 cases, the energy of an atom's whole removal from one flat face in r²SCAN+rVV10 put 28 of 38 like pairs (74%) in the measured order, where the mark was 75% and chance gives 50%. Those cases rest on seven slabs, and no other ligand or sort of surface was tested.", "A search with twice the effort and another seed led DFT to a form of one of the changed surfaces over 0.1 eV lower in 11 of 46 repeated cases (by up to 1.33 eV). Those repeats were made without any deeper search. On halides, slabs with 1.5 to 2.1 times the atoms changed 12 cases' energies by 0.076 eV on average (2.1% of their mean size), and by at most 0.22. VASP, on the same structures and where it found the same total moments, changed 26 cases' energies by 0.035 eV on average (1.3% of their mean size), and by at most 0.18. A finer k-mesh changed 24 cases' energies by 0.007 eV on average (0.2% of their mean size), and by at most 0.08.", "With two or more ligands on the atom, one search alone can miss a far lower form. ", "Molecules and crystals passed our check of the changes between like cases, against measured or tabulated enthalpies, which include the vibrations that these energies lack. r²SCAN+rVV10's mean errors, with their shares of the enthalpies' mean size, were 0.17 eV (5%) for 19 sublimations of halides, 0.10 eV (9%) for 13 gaseous dimers and adducts, 0.31 eV (33%) for 9 gas reactions that each exchange two to four F for Cl (half of it from InF₃ alone) and 0.33 eV (35%) for 4 reactions that form gaseous acetylacetonates. In the first two groups its values mostly lie above the enthalpies. On r²SCAN+rVV10's structures the four shares were 4, 8, 50 and 52% in HSE06-D3(BJ); 11, 10, 39 and 46% in rev-vdW-DF2; 43, 42, 41 and 53% in RPBE; 4, 5, 35 and 24% in ωB97M-V.", "Energies are electronic ones, extrapolated to no smearing, with no zero-point, thermal or entropy terms and no spin–orbit coupling. They hold for this slab and coverage, and the slab's size wasn't varied for this case.", "These are differences between minima. No barrier was calculated, nor any decomposition of the ligands, and each gas is the one written molecule, though some would condense or form larger ones."], "doubts": ["Some of these results are doubtful; see the notes after them."], "values": [{"quantity": "energy to take up the last ligand from its acid", "definition": "[the surface with 1 SCH₃ on its Zr atom and 1 F fewer] + CH₃SH → [the surface with 2 SCH₃ on its Zr atom and 2 F fewer] + HF", "eV": {"r²SCAN+rVV10": 0.55, "HSE06-D3(BJ)": 0.32, "rev-vdW-DF2": 0.52, "RPBE": 0.92, "ωB97M-V": 0.6}, "agreement": "The 4 methods with dispersion agree on the sign, and span 0.28 eV, or 51% of r²SCAN+rVV10's value. RPBE, without dispersion, has the same sign as r²SCAN+rVV10."}, {"quantity": "energy for the atom to leave with its ligands", "definition": "[the surface with 2 SCH₃ on its Zr atom and 2 F fewer] → [the surface without its Zr atom and 4 F] + ZrF₂(SCH₃)₂", "eV": {"r²SCAN+rVV10": 3.47, "HSE06-D3(BJ)": 3.63, "rev-vdW-DF2": 2.84, "RPBE": 0.25, "ωB97M-V": 3.64}, "agreement": "The 4 methods with dispersion agree on the sign, and span 0.80 eV, or 23% of r²SCAN+rVV10's value. RPBE, without dispersion, has the same sign as r²SCAN+rVV10."}, {"quantity": "energy for the atom to leave as its plain halide", "definition": "[the starting surface] → [the surface without its Zr atom and 4 F] + ZrF₄", "eV": {"r²SCAN+rVV10": 2.66, "HSE06-D3(BJ)": 2.46, "rev-vdW-DF2": 2.09, "RPBE": 0.89, "ωB97M-V": 2.71}, "agreement": "The 4 methods with dispersion agree on the sign, and span 0.62 eV, or 23% of r²SCAN+rVV10's value. RPBE, without dispersion, has the same sign as r²SCAN+rVV10."}, {"quantity": "energy of the whole removal from this site", "definition": "[the starting surface] + 2 CH₃SH → [the surface without its Zr atom and 4 F] + ZrF₂(SCH₃)₂ + 2 HF", "eV": {"r²SCAN+rVV10": 4.5, "HSE06-D3(BJ)": 4.17, "rev-vdW-DF2": 3.96, "RPBE": 2.92, "ωB97M-V": 4.66}, "agreement": "The 4 methods with dispersion agree on the sign, and span 0.70 eV, or 16% of r²SCAN+rVV10's value. RPBE, without dispersion, has the same sign as r²SCAN+rVV10."}], "notes": ["With 1 SCH₃, 1 of the surface's own O has changed site. That state's energy includes this, on which the methods can differ much.", "With 1 SCH₃, the Zr atom has moved 6.6 Å from its place in the rebuilt surface.", "In the search for the surface with 2 SCH₃ on its Zr atom and 2 F fewer, the learned potential met a form 0.16 eV below its own lowest, in which a ligand broke up or bonded to another atom than a metal's, and which DFT didn't calculate. That form was passed over, so the state may be metastable.", "With 2 SCH₃, 1 of the surface's own O has changed site. That state's energy includes this, on which the methods can differ much.", "With 2 SCH₃, the Zr atom has moved 6.6 Å from its place in the rebuilt surface."], "states": {"about": "All of these are r²SCAN+rVV10's, unless a key names another method. An atom's number is its place in the cell, and a bonded neighbour is any atom within about 1.3 times the sum of the covalent radii. A slab's gap and edges are those of the whole thin slab at its k-points, surface states and underside included, so they aren't the material's own. Where a molecule has no bound empty level, its LUMO is a state of its box. The dipole is the whole cell's, and is positive where its positive end is on top. Numbers differ from state to state. Positions are those of the reacting atom, its ligands and their bonded neighbours, or of the atoms around a vacancy, with the vacuum along +z.", "each": [{"state": "the starting surface", "formula": "Zr₃₆O₄₈F₄₈", "other_starts_relaxed_by_dft_lie_higher_by_eV": [0.19, 0.33, 0.33, 0.37, 0.37, 0.43, 0.43, 0.85], "bonded_neighbours_Å": {"Zr112": "F128 1.89, F131 1.89, F95 1.90, F124 2.22, F130 2.22, F127 2.24"}, "bonds_that_tie_it_to_the_surface_Å": {"Zr112": [2.22, 2.22, 2.24]}, "bader_charges_e": {"Zr112": 2.82}, "gap_eV": {"r²SCAN+rVV10": 4.6, "HSE06-D3(BJ)": 5.74}, "band_edges_from_the_vacuum_eV": {"r²SCAN+rVV10": {"highest_filled": -9.79, "lowest_empty": -5.18}, "HSE06-D3(BJ)": {"highest_filled": -10.65, "lowest_empty": -4.91}}, "dipole_e_Å": -0.2, "positions_Å": "F95 0.27 -3.77 18.82; Zr112 -0.48 -2.16 18.16; F124 -1.20 -0.70 16.65; F127 0.88 -2.41 16.40; F128 -1.99 -1.82 19.26; F130 -1.85 -3.40 16.92; F131 0.73 -0.84 18.77"}, {"state": "the surface with 1 SCH₃ on its Zr atom and 1 F fewer", "formula": "Zr₃₆CH₃SO₄₈F₄₇", "other_starts_relaxed_by_dft_lie_higher_by_eV": [0.45, 0.62, 0.67, 0.69, 0.7, 1.22, 1.22, 1.26, 1.26], "bonded_neighbours_Å": {"Zr111": "F128 1.88, F130 1.89, F131 2.07, F124 2.16, F127 2.24, S132 2.64"}, "bonds_that_tie_it_to_the_surface_Å": {"Zr111": [2.07, 2.16, 2.24]}, "ligands'_bonds_to_metal_atoms_Å": ["SCH₃: S132–Zr98 3.23, S132–Zr106 2.72, S132–Zr111 2.64"], "rise_from_its_starting_place_Å": -0.32, "bader_charges_e": {"Zr111": 2.74, "S132": -0.59, "sum over the ligands": -0.44}, "gap_eV": {"r²SCAN+rVV10": 3.43, "HSE06-D3(BJ)": 4.32}, "dipole_e_Å": 0.05}, {"state": "the surface with 2 SCH₃ on its Zr atom and 2 F fewer", "formula": "Zr₃₆C₂H₆S₂O₄₈F₄₆", "other_starts_relaxed_by_dft_lie_higher_by_eV": [0.2, 0.23, 0.66, 0.75, 1.48, 1.48, 1.48, 1.74], "bonded_neighbours_Å": {"Zr112": "F130 1.89, F101 1.89, F102 2.17, F95 2.22, S136 2.59, S131 2.64"}, "bonds_that_tie_it_to_the_surface_Å": {"Zr112": [2.17, 2.22]}, "ligands'_bonds_to_metal_atoms_Å": ["SCH₃: S131–Zr98 3.04, S131–Zr107 2.72, S131–Zr112 2.64", "SCH₃: S136–Zr112 2.59, S136–Zr114 2.68"], "rise_from_its_starting_place_Å": -0.17, "bader_charges_e": {"Zr112": 2.64, "S131": -0.6, "S136": -0.58, "sum over the ligands": -0.89}, "gap_eV": {"r²SCAN+rVV10": 3.28, "HSE06-D3(BJ)": 4.12}, "band_edges_from_the_vacuum_eV": {"r²SCAN+rVV10": {"highest_filled": -7.76, "lowest_empty": -4.47}, "HSE06-D3(BJ)": {"highest_filled": -8.34, "lowest_empty": -4.22}}, "dipole_e_Å": 0.29, "positions_Å": "F95 -4.52 0.90 16.39; Zr98 -4.23 5.50 14.28; F101 -6.55 2.84 19.38; F102 -6.79 3.23 16.66; Zr107 -4.42 2.04 14.61; Zr112 -5.55 2.04 17.99; Zr114 -7.66 -0.16 15.07; F130 -4.11 1.48 19.08; S131 -3.95 3.69 16.71; C132 -2.26 3.33 17.30; H133 -1.56 3.51 16.50; H134 -2.07 4.00 18.14; H135 -2.20 2.29 17.63; S136 -7.29 0.13 17.70; C137 -8.77 0.89 18.47; H138 -9.07 1.79 17.95; H139 -8.52 1.12 19.51; H140 -9.56 0.15 18.43"}, {"state": "CH₃SH", "formula": "CH₄S", "bonded_neighbours_Å": {"H1": "S2 1.34"}, "bader_charges_e": {"H1": -0.06, "S2": 0.02}}, {"state": "HF", "formula": "HF", "bonded_neighbours_Å": {"H1": "F2 0.92"}, "bader_charges_e": {"H1": 0.72, "F2": -0.72}}, {"state": "the surface without its Zr atom and 4 F", "formula": "Zr₃₅O₄₈F₄₄", "other_starts_relaxed_by_dft_lie_higher_by_eV": [0.06, 0.09, 0.1, 0.12, 0.15, 1.17, 1.21, 1.3, 1.33, 1.37], "bonded_neighbours_Å": {"F123": "Zr105 1.89", "F126": "Zr111 1.89", "F121": "Zr102 1.89", "Zr105": "F123 1.89, F99 2.23, O92 2.12, O109 2.15, O89 2.19, O86 2.23, O79 2.25", "F124": "Zr106 1.90", "Zr112": "F127 1.88, F117 2.12, F100 2.24, F114 2.41, O85 2.06, O109 2.15, O89 2.16", "Zr106": "F124 1.90, F119 2.19, O88 2.11, O108 2.13, O85 2.16, O91 2.25, O80 2.30"}, "gap_eV": {"r²SCAN+rVV10": 4.55, "HSE06-D3(BJ)": 5.69}, "dipole_e_Å": 0.01, "positions_Å": "Zr105 8.45 9.46 14.56; Zr106 14.61 13.20 14.60; Zr112 11.37 10.92 15.24; F121 5.50 10.90 16.69; F123 8.24 9.57 16.44; F124 14.81 12.93 16.47; F126 4.81 7.33 17.01"}, {"state": "ZrF₂(SCH₃)₂", "formula": "ZrC₂H₆S₂F₂", "other_starts_relaxed_by_dft_lie_higher_by_eV": [0.05], "bonded_neighbours_Å": {"Zr1": "F2 1.90, F3 1.90, S9 2.43, S4 2.43"}, "bader_charges_e": {"Zr1": 2.41, "F2": -0.69, "F3": -0.69, "S4": -0.55, "S9": -0.55}, "homo_lumo_gap_eV": {"r²SCAN+rVV10": 3.7, "HSE06-D3(BJ)": 4.55}, "positions_Å": "Zr1 8.18 7.36 8.22; F2 7.18 6.36 6.94; F3 8.18 6.59 9.96; S4 7.26 9.60 8.39; C5 7.33 9.75 6.56; H6 6.34 9.99 6.20; H7 8.03 10.54 6.30; H8 7.66 8.84 6.06; S9 10.46 7.54 7.41; C10 10.94 8.36 8.98; H11 11.25 9.38 8.76; H12 10.12 8.41 9.71; H13 11.75 7.80 9.43"}, {"state": "ZrF₄", "formula": "ZrF₄", "bonded_neighbours_Å": {"Zr1": "F5 1.90, F3 1.90, F2 1.90, F4 1.90"}, "bader_charges_e": {"Zr1": 2.75, "F5": -0.69}}]}, "notes_on_the_results": {"doubts": ["In the surface with 1 SCH₃ on its Zr atom and 1 F fewer, 4 atoms that lay over 6 Å from the site have moved by over 0.9 Å, so its energy includes a wider rearrangement, and may depend on the cell.", "In the surface with 2 SCH₃ on its Zr atom and 2 F fewer, 5 atoms that lay over 6 Å from the site have moved by over 0.9 Å, so its energy includes a wider rearrangement, and may depend on the cell."]}, "run_times": ["r²SCAN+rVV10 relaxation in our DFT code, with the learned potential PET-MAD choosing the steps, 49 runs (127 to 140 atoms): 41 to 306 s each on 16 vCPUs (AMD EPYC, AMD EPYC 9755, Intel Xeon, Intel Xeon 6975P-C).", "r²SCAN+rVV10 single point in our DFT code, with a search for lower electronic states, 49 runs (127 to 140 atoms): 79 to 408 s each on 16 vCPUs (AMD EPYC, AMD EPYC 9755, Intel Xeon, Intel Xeon Platinum 8375C).", "search for low forms with the learned potential PET-MAD and D3(BJ), 12 runs (127 to 140 atoms): 996 to 5,855 s each on 16 vCPUs (AMD EPYC, Intel Xeon).", "search for low forms with the learned potential PET-MAD and D3(BJ), 2 runs (132 atoms): 2,909 to 4,368 s each on 32 vCPUs (AMD EPYC, Intel Xeon).", "rev-vdW-DF2 single point in our DFT code, with a search for lower electronic states, 5 runs (127 to 140 atoms): 92 to 218 s each on 16 vCPUs (AMD EPYC 9755, Intel Xeon).", "RPBE single point in our DFT code, with a search for lower electronic states, 5 runs (127 to 140 atoms): 79 to 126 s each on 16 vCPUs (AMD EPYC 9755, Intel Xeon 6975P-C).", "HSE06-D3(BJ) single point in our DFT code, with a search for lower electronic states, 5 runs (127 to 140 atoms): 18 to 23 s each on one H100.", "ωB97M-V single point in our DFT code, with a search for lower electronic states, 5 runs (127 to 140 atoms): 46 to 85 s each on one H100.", "search for a molecule's low forms with the learned potential OrbMol-v2, 4 runs (2 to 13 atoms): 11 to 34 s each on 8 vCPUs (AMD EPYC, Intel Xeon).", "r²SCAN+rVV10 relaxation of a molecule in our DFT code, with the learned potential OrbMol-v2 choosing the steps, 5 runs (2 to 13 atoms): 12 to 68 s each on 16 vCPUs (AMD EPYC, Intel Xeon).", "r²SCAN+rVV10 single point of a molecule in our DFT code, with a search for lower electronic states, 5 runs (2 to 13 atoms): 32 to 243 s each on 8 vCPUs (AMD EPYC, AMD EPYC 9755, Intel Xeon).", "rev-vdW-DF2 single point of a molecule in our DFT code, with a search for lower electronic states, 4 runs (2 to 13 atoms): 18 to 49 s each on 8 vCPUs (AMD EPYC, AMD EPYC 9755).", "RPBE single point of a molecule in our DFT code, with a search for lower electronic states, 4 runs (2 to 13 atoms): 9 to 26 s each on 8 vCPUs (AMD EPYC, AMD EPYC 9755).", "HSE06-D3(BJ) single point of a molecule in our DFT code, with a search for lower electronic states, 2 runs (2 to 6 atoms): 19 to 25 s each on 8 vCPUs (AMD EPYC).", "ωB97M-V single point of a molecule in our DFT code, with a search for lower electronic states, 2 runs (2 to 6 atoms): 66 to 85 s each on 8 vCPUs (AMD EPYC).", "HSE06-D3(BJ) single point of a molecule in our DFT code, with a search for lower electronic states (13 atoms): 15 s on one H100.", "ωB97M-V single point of a molecule in our DFT code, with a search for lower electronic states (13 atoms): 21 s on one H100.", "HSE06-D3(BJ) single point of a molecule in our DFT code, with a search for lower electronic states (5 atoms): 12 s on one H200.", "ωB97M-V single point of a molecule in our DFT code, with a search for lower electronic states (5 atoms): 14 s on one H200."]}